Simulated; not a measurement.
{"series": "Atoms on a site of W, in monolayer WS₂ under 4% biaxial tension", "what_changes": "what is put in", "about": "These values are gathered from the members' own records, and the series may have further members that aren't given here. A pair of members is compared in the methods that have both. The methods disagree on it if two put it in opposite orders, each by more than any stated margin, and it's otherwise too close to tell if one is within that margin. Signs are counted likewise. A percentage is null where the mean size is within the margin. Agreement between methods doesn't show that they're right.", "quantities": [{"quantity": "the neutral defect's formation energy, with every element from its own phase, in eV", "methods_and_checks": ["Plane-wave DFT, of single defects or pairs in free-standing monolayers, in cells of 72 to 252 sites at Γ, with no spin–orbit coupling. Each charge's lowest shape and spin was searched for, and charged cells are corrected to a lone defect. HSE06, r²SCAN+rVV10 and rev-vdW-DF2 are relaxed on their own lattices. The screened hybrid, whose exact exchange follows the sheet's screening, is a single point on HSE06's structure. X_Y is X on a site of Y, v a vacancy, ad an adatom and i an interstitial. The levels missed their lab check, by about 15% of the gap against 12 that were measured on substrates, and ordered those no better than chance. HSE06's type of doping was right in 24 of 26 cases. No formation energy was checked against a measurement."], "members": [{"member": "v_W", "HSE06": 6.42, "r²SCAN+rVV10": 5.91, "rev-vdW-DF2": 5.74}, {"member": "S_W", "HSE06": 5.66, "r²SCAN+rVV10": 5.08, "rev-vdW-DF2": 4.77}, {"member": "Ti_W", "HSE06": -1.03, "r²SCAN+rVV10": -1.35, "rev-vdW-DF2": -1.1}, {"member": "V_W", "note": "Its reservoir is a metal that HSE06 suits poorly.", "HSE06": -0.26, "r²SCAN+rVV10": -0.35, "rev-vdW-DF2": -0.2}, {"member": "Cr_W", "note": "Its reservoir is a metal that HSE06 suits poorly.", "HSE06": 1.53, "r²SCAN+rVV10": 0.98, "rev-vdW-DF2": 0.78}, {"member": "Mn_W", "note": "Its reservoir is a metal that HSE06 suits poorly.", "HSE06": 2.28, "r²SCAN+rVV10": 1.84, "rev-vdW-DF2": 1.92}, {"member": "Fe_W", "note": "Its reservoir is a metal that HSE06 suits poorly.", "HSE06": 2.85, "r²SCAN+rVV10": 2.92, "rev-vdW-DF2": 3.12}, {"member": "Co_W", "note": "Its reservoir is a metal that HSE06 suits poorly.", "HSE06": 3.45, "r²SCAN+rVV10": 3.53, "rev-vdW-DF2": 3.7}, {"member": "Ni_W", "note": "Its reservoir is a metal that HSE06 suits poorly.", "HSE06": 4.0, "r²SCAN+rVV10": 3.76, "rev-vdW-DF2": 3.82}, {"member": "Y_W", "note": "In rev-vdW-DF2 a carrier spreads over the cell, unlike in HSE06.", "HSE06": -0.93, "r²SCAN+rVV10": -1.31, "rev-vdW-DF2": -1.0}, {"member": "Zr_W", "HSE06": -1.8, "r²SCAN+rVV10": -2.08, "rev-vdW-DF2": -1.76}, {"member": "Nb_W", "HSE06": -1.22, "r²SCAN+rVV10": -1.34, "rev-vdW-DF2": -1.1}, {"member": "Mo_W", "HSE06": -0.2, "r²SCAN+rVV10": -0.28, "rev-vdW-DF2": -0.22}, {"member": "Ru_W", "note": "Its reservoir is a metal that HSE06 suits poorly.", "HSE06": 2.47, "r²SCAN+rVV10": 2.62, "rev-vdW-DF2": 2.6}, {"member": "Sn_W", "HSE06": 4.19, "r²SCAN+rVV10": 3.82, "rev-vdW-DF2": 3.87}, {"member": "Hf_W", "HSE06": -1.6, "r²SCAN+rVV10": -1.91, "rev-vdW-DF2": -1.58}, {"member": "Ta_W", "HSE06": -1.16, "r²SCAN+rVV10": -1.24, "rev-vdW-DF2": -1.02}], "agreement": {"margin": 0.1, "all methods": {"on_each_member's_sign": {"agree": 17, "disagree": 0}, "on_each_pair's_order": {"agree": 128, "disagree": 1, "too_close_to_tell": 7}}, "r²SCAN+rVV10 against HSE06": {"on_each_member's_sign": {"agree": 17, "disagree": 0}, "on_each_pair's_order": {"agree": 128, "disagree": 1, "too_close_to_tell": 7}, "mean_difference": -0.238, "mean_absolute_difference_as_percent_of_the_mean_size": 11.3, "mean_absolute_difference_in_changes_between_members_as_percent_of_their_mean_size": 8.5}, "rev-vdW-DF2 against HSE06": {"on_each_member's_sign": {"agree": 17, "disagree": 0}, "on_each_pair's_order": {"agree": 128, "disagree": 0, "too_close_to_tell": 8}, "mean_difference": -0.136, "mean_absolute_difference_as_percent_of_the_mean_size": 10.6, "mean_absolute_difference_in_changes_between_members_as_percent_of_their_mean_size": 12.5}}}, {"quantity": "the (+1/0) level, in eV above the middle of each method's own gap", "methods_and_checks": ["Plane-wave DFT, of single defects or pairs in free-standing monolayers, in cells of 72 to 252 sites at Γ, with no spin–orbit coupling. Each charge's lowest shape and spin was searched for, and charged cells are corrected to a lone defect. HSE06, r²SCAN+rVV10 and rev-vdW-DF2 are relaxed on their own lattices. The screened hybrid, whose exact exchange follows the sheet's screening, is a single point on HSE06's structure. X_Y is X on a site of Y, v a vacancy, ad an adatom and i an interstitial. The levels missed their lab check, by about 15% of the gap against 12 that were measured on substrates, and ordered those no better than chance. HSE06's type of doping was right in 24 of 26 cases. No formation energy was checked against a measurement."], "members": [{"member": "v_W", "note": "No such level was found in or near the gap."}, {"member": "S_W", "note": "HSE06's gap is 1.38 eV.", "HSE06": -0.89, "screened hybrid": -0.9, "r²SCAN+rVV10": -0.94}, {"member": "Ti_W", "note": "No such level was found in or near the gap."}, {"member": "V_W", "note": "HSE06's gap is 1.38 eV. The defect overlaps its images, so this value depends on the cell's size. At the charge +1 the carrier is lower when spread over the cell in HSE06, where a higher state that holds it is counted.", "HSE06": -1.08, "screened hybrid": -0.96, "rev-vdW-DF2": -0.78}, {"member": "Cr_W", "note": "HSE06's gap is 1.38 eV. The defect overlaps its images, so this value depends on the cell's size.", "HSE06": -0.92, "screened hybrid": -0.89}, {"member": "Mn_W", "note": "HSE06's gap is 1.38 eV.", "HSE06": -0.85, "screened hybrid": -0.68, "r²SCAN+rVV10": -0.58, "rev-vdW-DF2": -0.33}, {"member": "Fe_W", "note": "HSE06's gap is 1.38 eV. At the charge +1, r²SCAN+rVV10 has another shape or spin than HSE06, and rev-vdW-DF2 starts from that. At the charge +1 the carrier is lower when spread over the cell in r²SCAN+rVV10, where a higher state that holds it is counted.", "HSE06": -0.93, "screened hybrid": -0.91, "r²SCAN+rVV10": -0.86, "rev-vdW-DF2": -0.37}, {"member": "Co_W", "note": "HSE06's gap is 1.38 eV.", "HSE06": -0.76, "screened hybrid": -0.73, "r²SCAN+rVV10": -0.71, "rev-vdW-DF2": -0.65}, {"member": "Ni_W", "note": "HSE06's gap is 1.38 eV. At the charge +1, r²SCAN+rVV10 has another shape or spin than HSE06, and rev-vdW-DF2 starts from that.", "HSE06": -0.79, "screened hybrid": -0.76, "r²SCAN+rVV10": -0.77, "rev-vdW-DF2": -0.68}, {"member": "Y_W", "note": "No such level was found in or near the gap."}, {"member": "Zr_W", "note": "No such level was found in or near the gap."}, {"member": "Nb_W", "note": "HSE06's gap is 1.38 eV. The defect overlaps its images, so this value depends on the cell's size.", "HSE06": -0.93, "screened hybrid": -0.89}, {"member": "Mo_W", "note": "No such level was found in or near the gap."}, {"member": "Ru_W", "note": "HSE06's gap is 1.38 eV.", "HSE06": -0.35, "screened hybrid": -0.29, "r²SCAN+rVV10": -0.31, "rev-vdW-DF2": -0.35}, {"member": "Sn_W", "note": "HSE06's gap is 1.38 eV.", "HSE06": -0.78, "screened hybrid": -0.76, "r²SCAN+rVV10": -0.78, "rev-vdW-DF2": -0.84}, {"member": "Hf_W", "note": "No such level was found in or near the gap."}, {"member": "Ta_W", "note": "HSE06's gap is 1.38 eV. The defect overlaps its images, so this value depends on the cell's size.", "HSE06": -0.92, "screened hybrid": -0.89}], "agreement": {"margin": 0.1, "all methods": {"on_each_member's_sign": {"agree": 11, "disagree": 0}, "on_each_pair's_order": {"agree": 21, "disagree": 3, "too_close_to_tell": 31}}, "screened hybrid against HSE06": {"on_each_member's_sign": {"agree": 11, "disagree": 0}, "on_each_pair's_order": {"agree": 28, "disagree": 0, "too_close_to_tell": 27}, "mean_difference": 0.0491, "mean_absolute_difference_as_percent_of_the_mean_size": 6.1, "mean_absolute_difference_in_changes_between_members_as_percent_of_their_mean_size": 28.2}, "r²SCAN+rVV10 against HSE06": {"on_each_member's_sign": {"agree": 7, "disagree": 0}, "on_each_pair's_order": {"agree": 9, "disagree": 0, "too_close_to_tell": 12}, "mean_difference": 0.0571, "mean_absolute_difference_as_percent_of_the_mean_size": 9.3, "mean_absolute_difference_in_changes_between_members_as_percent_of_their_mean_size": 54.6}, "rev-vdW-DF2 against HSE06": {"on_each_member's_sign": {"agree": 7, "disagree": 0}, "on_each_pair's_order": {"agree": 7, "disagree": 3, "too_close_to_tell": 11}, "mean_difference": 0.22, "mean_absolute_difference_as_percent_of_the_mean_size": 30.0, "mean_absolute_difference_in_changes_between_members_as_percent_of_their_mean_size": 118.8}}}, {"quantity": "the (0/-1) level, in eV above the middle of each method's own gap", "methods_and_checks": ["Plane-wave DFT, of single defects or pairs in free-standing monolayers, in cells of 72 to 252 sites at Γ, with no spin–orbit coupling. Each charge's lowest shape and spin was searched for, and charged cells are corrected to a lone defect. HSE06, r²SCAN+rVV10 and rev-vdW-DF2 are relaxed on their own lattices. The screened hybrid, whose exact exchange follows the sheet's screening, is a single point on HSE06's structure. X_Y is X on a site of Y, v a vacancy, ad an adatom and i an interstitial. The levels missed their lab check, by about 15% of the gap against 12 that were measured on substrates, and ordered those no better than chance. HSE06's type of doping was right in 24 of 26 cases. No formation energy was checked against a measurement."], "members": [{"member": "v_W", "note": "HSE06's gap is 1.38 eV.", "HSE06": 0.12, "screened hybrid": 0.11, "r²SCAN+rVV10": 0.09, "rev-vdW-DF2": 0.14}, {"member": "S_W", "note": "HSE06's gap is 1.38 eV.", "HSE06": 0.64, "screened hybrid": 0.64, "r²SCAN+rVV10": 0.61, "rev-vdW-DF2": 0.63}, {"member": "Ti_W", "note": "HSE06's gap is 1.38 eV.", "HSE06": -0.02, "screened hybrid": 0.01, "r²SCAN+rVV10": 0.06, "rev-vdW-DF2": 0.08}, {"member": "V_W", "note": "HSE06's gap is 1.38 eV.", "HSE06": 0.03, "screened hybrid": -0.01, "r²SCAN+rVV10": 0.02, "rev-vdW-DF2": -0.02}, {"member": "Cr_W", "note": "HSE06's gap is 1.38 eV.", "HSE06": 0.54, "screened hybrid": 0.59, "r²SCAN+rVV10": 0.57, "rev-vdW-DF2": 0.69}, {"member": "Mn_W", "note": "HSE06's gap is 1.38 eV.", "HSE06": 0.4, "screened hybrid": 0.41, "r²SCAN+rVV10": 0.37, "rev-vdW-DF2": 0.67}, {"member": "Fe_W", "note": "HSE06's gap is 1.38 eV.", "HSE06": 0.29, "screened hybrid": 0.3, "r²SCAN+rVV10": 0.28, "rev-vdW-DF2": 0.32}, {"member": "Co_W", "note": "HSE06's gap is 1.38 eV.", "HSE06": 0.19, "screened hybrid": 0.22, "r²SCAN+rVV10": 0.2, "rev-vdW-DF2": 0.27}, {"member": "Ni_W", "note": "HSE06's gap is 1.38 eV. At the charge -1, r²SCAN+rVV10 has another shape or spin than HSE06, and rev-vdW-DF2 starts from that.", "HSE06": 0.17, "screened hybrid": 0.35, "r²SCAN+rVV10": 0.19, "rev-vdW-DF2": 0.18}, {"member": "Y_W", "note": "HSE06's gap is 1.38 eV. In rev-vdW-DF2 a carrier spreads over the cell, unlike in HSE06.", "HSE06": -0.17, "screened hybrid": -0.18, "r²SCAN+rVV10": -0.21, "rev-vdW-DF2": -0.22}, {"member": "Zr_W", "note": "HSE06's gap is 1.38 eV.", "HSE06": -0.01, "screened hybrid": 0.01, "r²SCAN+rVV10": 0.06, "rev-vdW-DF2": 0.08}, {"member": "Nb_W", "note": "HSE06's gap is 1.38 eV.", "HSE06": -0.14, "screened hybrid": -0.11, "r²SCAN+rVV10": -0.03, "rev-vdW-DF2": -0.04}, {"member": "Mo_W", "note": "No such level was found in or near the gap."}, {"member": "Ru_W", "note": "HSE06's gap is 1.38 eV. The defect overlaps its images, so this value depends on the cell's size. In r²SCAN+rVV10 it moves by +0.12 eV from Γ to the zone's boundary.", "HSE06": 0.76, "screened hybrid": 0.76, "r²SCAN+rVV10": 0.67, "rev-vdW-DF2": 0.72}, {"member": "Sn_W", "note": "HSE06's gap is 1.38 eV.", "HSE06": 0.06, "screened hybrid": 0.07, "r²SCAN+rVV10": 0.03, "rev-vdW-DF2": 0.01}, {"member": "Hf_W", "note": "HSE06's gap is 1.38 eV.", "HSE06": -0.02, "screened hybrid": 0.0, "r²SCAN+rVV10": 0.06, "rev-vdW-DF2": 0.07}, {"member": "Ta_W", "note": "HSE06's gap is 1.38 eV.", "HSE06": -0.14, "screened hybrid": -0.11, "r²SCAN+rVV10": -0.03, "rev-vdW-DF2": -0.04}], "agreement": {"margin": 0.1, "all methods": {"on_each_member's_sign": {"agree": 8, "disagree": 0, "too_close_to_tell": 8}, "on_each_pair's_order": {"agree": 77, "disagree": 0, "too_close_to_tell": 43}}, "screened hybrid against HSE06": {"on_each_member's_sign": {"agree": 11, "disagree": 0, "too_close_to_tell": 5}, "on_each_pair's_order": {"agree": 94, "disagree": 0, "too_close_to_tell": 26}, "mean_difference": 0.0225, "mean_absolute_difference_as_percent_of_the_mean_size": 13.0, "mean_absolute_difference_in_changes_between_members_as_percent_of_their_mean_size": 13.2}, "r²SCAN+rVV10 against HSE06": {"on_each_member's_sign": {"agree": 8, "disagree": 0, "too_close_to_tell": 8}, "on_each_pair's_order": {"agree": 83, "disagree": 0, "too_close_to_tell": 37}, "mean_difference": 0.015, "mean_absolute_difference_as_percent_of_the_mean_size": 21.1, "mean_absolute_difference_in_changes_between_members_as_percent_of_their_mean_size": 21.2}, "rev-vdW-DF2 against HSE06": {"on_each_member's_sign": {"agree": 9, "disagree": 0, "too_close_to_tell": 7}, "on_each_pair's_order": {"agree": 86, "disagree": 0, "too_close_to_tell": 34}, "mean_difference": 0.0525, "mean_absolute_difference_as_percent_of_the_mean_size": 33.5, "mean_absolute_difference_in_changes_between_members_as_percent_of_their_mean_size": 30.1}}}]}